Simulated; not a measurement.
{"formula": "Na2In2GeSe6", "space_group": "Cc", "property": "relaxed structure and ground state", "method": {"name": "AM05", "program": "VASP 6.6.1", "in_general": "The crystal is relaxed with density functional theory in VASP, a plane-wave PAW code, using AM05, a GGA functional, with spin. DFT starts from a learned potential's guess (PET-MAD or PET-OMat) where that lies near the starting structure, and from the starting structure too where the guess goes far. A few collinear magnetic orders are tried wherever a moment survives, and the relaxation keeps the starting symmetry unless such an order lowers it. All this is at 0 K, for perfectly ordered crystals, without zero-point energy, spin–orbit coupling, a Hubbard U or long-range dispersion forces. VASP gives the energies, forces and stresses, and our own optimiser moves the atoms and the cell, with the stress corrected for the finite cutoff."}, "structure": {"cell": {"a": 12.67, "b": 8.402, "c": 12.942, "beta": 108.3}, "sites": [["Na", "4a", 0, 0.0729, 0], ["Na", "4a", 0.22, 0.2913, 0.679], ["In", "4a", 0.0409, 0.4196, 0.3159], ["In", "4a", 0.3597, 0.0567, 0.0133], ["Ge", "4a", 0.2961, 0.2188, 0.2575], ["Se", "4a", 0.0216, 0.2783, 0.4858], ["Se", "4a", 0.216, -0.002, 0.8204], ["Se", "4a", 0.2199, 0.2412, 0.0675], ["Se", "4a", 0.2542, 0.4532, 0.3405], ["Se", "4a", 0.4202, 0.1968, 0.6311], ["Se", "4a", 0.4924, 0.2237, 0.307]], "relaxed_in": "AM05", "starting_structure": "a measured one from the Crystallography Open Database", "before_relaxation": {"space_group": "Cc", "cell": {"a": 12.707, "b": 8.116, "c": 12.76, "beta": 108.7}, "sites": [["Na", "4a", 0, 0.0736, 0], ["Na", "4a", 0.2173, 0.317, 0.6601], ["In", "4a", 0.0325, 0.4233, 0.3082], ["In", "4a", 0.3487, 0.0663, 0.0032], ["Ge", "4a", 0.2877, 0.2244, 0.2525], ["Se", "4a", 0.0147, 0.2762, 0.4789], ["Se", "4a", 0.208, 0.006, 0.8069], ["Se", "4a", 0.2128, 0.2582, 0.0606], ["Se", "4a", 0.2452, 0.4588, 0.341], ["Se", "4a", 0.4122, 0.1953, 0.6214], ["Se", "4a", 0.4817, 0.2344, 0.2987]]}}, "values": {"volume_Å3_per_atom": 29.73, "density_g_per_cm3": 4.17, "formation_energy_eV_per_atom": -0.676, "band_gap_eV": 1.49, "least_direct_gap_eV": 1.49, "magnetic_order": "none"}, "measured": ["Measured at an unlisted temperature: a = 12.707 Å, b = 8.116 Å, c = 12.760 Å and β = 108.70° (Zhou et al., Dalton Transactions, 2016; COD 7038848). The relaxed volume is 4.9% larger. In the measured cell, the relaxed fractional coordinates put every atom within 0.27 Å of its measured place."], "notes_on_the_results": {"notes": ["Relaxed Na₂In₂GeSe₆: space group Cc, 22 atoms in the primitive cell, 29.73 Å³ per atom, 4.17 g/cm³", "Neighbours: Na1 has 5 Se at 2.95 to 3.16 Å [distorted NaSe₅ trigonal bipyramid]. Na2 has 5 Se (4 at 2.90 to 3.08 and 1 at 3.75 Å) [1 more Se at 4.18 Å]. In1 and In2 have 4 Se at 2.58 to 2.63 Å [InSe₄ tetrahedron, angles 92 to 116°]. Ge has 4 Se (2 at 2.35, 1 at 2.37 and 1 at 2.38 Å) [GeSe₄ tetrahedron, angles 103 to 117°]. Se1 and Se5 have 2 In at 2.58 to 2.59 Å (99 to 102° apart) and 2 Na at 2.90 to 2.97 Å. Se2 and Se3 have 1 Ge at 2.35 Å, 1 In at 2.61 to 2.63 Å (Ge–Se–In 98 to 103°) and 1 Na at 3.00 to 3.08 Å. Se4 has 1 Ge at 2.38 Å, 1 In at 2.63 Å and 2 Na at 2.93 and 3.16 Å. Se6 has 1 Ge at 2.37 Å, 1 In at 2.62 Å (Ge–Se–In 102°) and 2 Na at 3.00 and 3.75 Å. The shortest In–Ge distance is 3.75 Å, Na–Ge 3.81 Å and In–In 3.94 Å.", "DFT ends in this structure both from the starting structure and from a learned potential's guess.", "Formation energy: −0.676 eV per atom, from bcc Na (space group Im-3m), tetragonal In (space group I4/mmm), Ge (space group Fd-3m) and trigonal Se (space group P3_121).", "Magnetism: no moments survive from a start with parallel spins.", "Band gap (AM05): 1.49 eV, direct, at Γ. The valence bands are as high at a point near k = (0, 0.17, 0), to within 0.01 eV. Here k is in the reciprocal axes of the conventional cell."]}, "run_times": {"this_calculation": ["The learned potential PET-MAD, first guess at the structure, which DFT may not use (22 atoms): 12 s on 4 vCPUs (AMD EPYC).", "VASP, AM05 single point, 3 runs (22 atoms): from 1.9 min to 2.7 min (both of those: 15 k-points, spin-polarised, light settings) on 32 vCPUs, summing to 7.1 min.", "The learned potential PET-OMat, finite-difference Hessian to precondition DFT's relaxation, 2 runs (22 atoms): 13 to 14 s each on 4 vCPUs (AMD EPYC).", "VASP, AM05 relaxation, 2 runs (22 atoms): 3.1 min (9 k-points, 4 steps) and 4.1 min (15 k-points, 3 steps) on 32 vCPUs (AMD EPYC).", "VASP, AM05 single point with band energies (22 atoms, 18 k-points, bands at 64 k-points): 8.5 min on 32 vCPUs (Intel Xeon).", "Together these used 12 vCPU-hours."]}}